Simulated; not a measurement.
{"formula": "Li8MnO6", "space_group": "R-3", "property": "refractive index and optical absorption", "method": {"name": "r²SCAN+U by independent particles, moved to HSE06's gap, without excitons, local fields, phonons or spin–orbit coupling", "program": "dft", "known_error": "We have no test on magnets, and in our tests on 54 other crystals with direct gaps over 1.2 eV, it missed the refractive index measured below the gap by 3% on average."}, "notes": ["In a magnet one shift for all transitions is crude, and those within an ion's own shell, which colour many such crystals, are missing.", "The onsets share the error of HSE06's gap. In our tests on 44 magnetic insulators of 3d metals, HSE06 missed the measured gap, mostly an edge of absorption, by 0.7 eV on average, and was usually too wide.", "Coordinates of k are in the reciprocal axes of the conventional cell.", "The remaining notes are on the crystal's structure and ground state.", "In our tests on oxides, the gap in r²SCAN with a U missed measured ones by 0.5 eV on average, and was about as often too wide as too narrow.", "r²SCAN+U can choose the wrong magnetic order, or give one to a crystal that really has none."], "caution": "The crystal's structure or ground state is in some doubt; see the notes after the results.", "structure": {"cell": {"a": 5.301, "c": 14.654}, "sites": [["Li", "6c", 0, 0, 0.341], ["Li", "18f", 0.0182, 0.3724, 0.8828], ["Mn", "3a", 0, 0, 0], ["O", "18f", 0.0117, 0.3064, 0.0772]], "relaxed_in": "r²SCAN+U (U = 1.7 eV on Mn)", "starting_structure": "a calculated one from the Materials Project"}, "values": {"refractive_index_at_long_wavelengths": 1.9, "electronic_permittivity": 3.6, "refractive_index_at_589_nm": 1.96, "refractive_index_at_589_nm_by_polarisation": {"across c": 1.95, "along c": 1.98}, "birefringence_at_long_wavelengths": 0.029, "birefringence_at_589_nm": 0.034, "abbe_number": 20, "onset_of_direct_absorption_at_1_per_μm_eV": 4.11, "onset_above_band_gap_eV": 0.39, "onset_of_direct_absorption_at_10_per_μm_eV": 4.29, "direct_absorption_at_589_nm_per_μm": 0, "efficiency_of_an_ideal_solar_cell_0.5_μm_thick_by_direct_absorption_percent": 0.0}, "ground_state": {"method": "r²SCAN+U", "program": "dft", "energy_above_hull_meV_per_atom": 30, "magnetic_order": "ferromagnetic", "kind_of_order_is_decided_in_this_method": false}, "notes_on_the_results": {"notes": ["Every transition is moved up by 1.26 eV, which makes the least direct gap 4.07 eV, as in HSE06. The band gap in HSE06 is 3.71 eV, and without phonons nothing is absorbed between the two.", "The transition across r²SCAN+U's least direct gap, at a point near k = (0.5, −0.41, 0.78), is weak: its Kane energy 2|p|²/m is 0.03 eV, as a mean over polarisations (0.01 across c and 0.05 along c). The first transition at that point whose mean Kane energy is 1 eV or more lies 2.21 eV higher.", "The polarisations' onsets lie close together: their spread, from where one reaches 1 per μm to where all do, is 0.04 eV.", "Up to 11 eV, the mean ε₂, smoothed by 0.1 eV, has peaks of 3.2 at 4.5 eV, 3.8 at 5.5 eV, 4.2 at 6.6 eV and 2.5 at 9.9 eV.", "The remaining notes are on the crystal's structure and ground state.", "The magnetic order is undecided, since the lowest states are too close to rank with confidence.", "The gap depends on the order: in r²SCAN+U and on the same k-points, another state, with opposed spins and no net moment, has a gap that is 0.08 eV wider."]}, "run_times": {"this_property": ["HSE06 single point with band energies (15 atoms, 4×4×4 k-mesh, bands at 1 k-point, spin-polarised): 23 s on 16 vCPUs (Intel Xeon).", "r²SCAN+U single point with independent-particle optics (15 atoms, 400 k-points, 77 bands, k·p interpolation between the k-points, spin-polarised): 15 s on 16 vCPUs (AMD EPYC).", "r²SCAN+U single point with independent-particle optics (15 atoms, 400 k-points, 1 k-point for the optics, 26 empty bands, spin-polarised): 12 s on 16 vCPUs (AMD EPYC).", "Together these used 13 vCPU-minutes."]}}